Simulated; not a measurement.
{"formula": "Mn5(AsO4)3Cl", "space_group": "P6_3/m", "property": "effective masses", "method": {"name": "r²SCAN+U without spin–orbit coupling or phonons, as the bare bands' conductivity masses, averaged over each edge's carriers at 300 K", "program": "The DFT code and BoltzTraP2 26.3.1", "known_error": "We have no test on magnets, whose masses depend strongly on the functional and the U."}, "notes": ["A carrier's mass is the harmonic mean over directions.", "The distance to the next band is the least at one k-point, among the states within 0.1 eV of the edge.", "The moments are held in their order, which a real crystal may have lost at 300 K. Another order, even of nearly the same energy, can halve or double a heavy mass.", "Values are capped at 50 mₑ. A heavier mass is only rough, and the interpolation's noise can make it far too light.", "These masses can depend strongly on the U, and with the same U two codes differed by a quarter in one of our tests. Real carriers in such a crystal may hop as small polarons, which are left out.", "The remaining notes are on the crystal's structure and ground state.", "In our tests on oxides of divalent Mn or Ni, the gap in r²SCAN with a U was mostly too narrow, by up to 1.8 eV.", "r²SCAN+U can choose the wrong magnetic order, or give one to a crystal that really has none."], "values": {"electron_mass_mₑ": 0.39, "electron_masses_by_direction_mₑ": {"in the ab plane": 0.38, "along c": 0.43}, "electron_density_of_states_mass_mₑ": 0.39, "effective_density_of_conduction_states_at_300_K_per_cm3": 6e+18, "conduction_bottom_at": "Γ", "distance_to_the_next_conduction_band_of_its_spin_eV": 1.76, "hole_mass_mₑ": 1.3, "hole_masses_by_direction_mₑ": {"in the ab plane": "over 50", "along c": 0.44}, "hole_density_of_states_mass_mₑ": 5.6, "effective_density_of_valence_states_at_300_K_per_cm3": 3.3e+20, "valence_top_at": "M", "distance_to_the_next_valence_band_of_its_spin_eV": 0.17}, "structure": {"cell": {"a": 9.906, "c": 6.234}, "sites": [["Mn", "4f", "1/3", "2/3", 0.0046], ["Mn", "6h", 0.2765, 0.0426, 0.25], ["As", "6h", 0.4074, 0.3843, 0.25], ["O", "6h", 0.1628, 0.6363, 0.25], ["O", "6h", 0.5389, 0.1453, 0.25], ["O", "12i", 0.0786, 0.3398, 0.538], ["Cl", "2a", 0, 0, 0.25]], "relaxed_in": "r²SCAN+U (U = 1.7 eV on Mn)", "starting_structure": "a measured one from the Crystallography Open Database"}, "ground_state": {"method": "r²SCAN+U", "program": "dft", "energy_above_hull_meV_per_atom": 3, "magnetic_order": "antiferromagnetic"}, "notes_on_the_results": {"notes": ["The valence band comes within 0.02 eV of its top at Γ too.", "Holes, whose edge lies at M: 920 mₑ in the ab plane and 0.44 along c, with a harmonic mean of 1.31. Their band comes within 0.02 eV of that edge at Γ, where the gap counts as direct. Their density-of-states mass, with all bands and valleys, is 5.62 mₑ. At the edge's own wavevector, the next band of its spin lies 0.33 eV lower. Among the states within 0.1 eV of the edge, that vertical distance falls to about 0.17 eV."]}, "run_times": {"this_property": ["r²SCAN+U single point with band energies, 8 runs (42 atoms, 96 k-points, spin-polarised): from 45 s (bands at 1 k-point) to 6.0 min (bands at 257 k-points) on 16 vCPUs, summing to 27 min.", "BoltzTraP2, band interpolation and Boltzmann transport (42 atoms, 14 bands, 395 irreducible k-points): 5 s on 4 vCPUs (AMD EPYC).", "Together these used 7.1 vCPU-hours."]}}